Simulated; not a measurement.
{"step": "CHCH2CCCHCHC* + O* → CHCHCCCHCHC* + OH*", "face": "Ir(211)", "about": "Part of a network of reactions for the thermal atomic layer deposition of Ir on itself. The slab was cut from the crystal at rev-vdW-DF2's lattice (a = 3.859 Å), and is 8.5 Å thick, with its lowest 50% of atoms held. It has (111) terraces three atoms wide, between (100) steps. In rev-vdW-DF2's tests of this slab with Cl, CO and an adatom, a finer k-mesh than the energies' moved an energy of adsorption by up to 0.008 eV (0.4%), a wider cell (where the site was the same) by 0.009 eV (0.5%), and more held layers by 0.02 eV (1.2%), where the percentages are of those energies' mean size.", "method": "Plane-wave PAW DFT in our DFT code. rev-vdW-DF2 made the structures and vibrations, from starts that learned potentials proposed, and r²SCAN+rVV10, optB88-vdW and RPBE are single points on those structures. optB88-vdW is close kin to rev-vdW-DF2, so their agreement shows little, and RPBE has no dispersion, so it binds large fragments too weakly. A star marks what is adsorbed. Each fragment is alone in its cell on a clean face, where a film that grows is crowded and rough. Energies are electronic, with no zero-point energy unless they say so. The slab is Ir72, with its lowest 36 atoms held, in a cell of 1.09 nm² by 25 Å, with a dipole correction. Its k-mesh is 2×2 shifted for structures and 3×3 shifted for energies, which are extrapolated from a Gaussian smearing of 0.2 eV. Each energy had a search for lower electronic states. rev-vdW-DF2's also tested for a magnet, and the other methods have spin only where it found one. Wavenumbers are with the slab held still, so by the reduced mass the stretch of a bond to one of its atoms is too low, by up to about half where that atom is much the lighter. Reactants and products are each at their lowest found, and apart, from runs that aren't among those timed here. Atoms count as bonded within 1.22 times the sum of their covalent radii plus 0.1 Å, and hollows of different stacking aren't told apart.", "search": "The learned potential PET-MAD began 18 scans and 40 guesses with the bonds half made, and refined the lowest, which it also tried at 24 other places. Another learned potential climbed from 32 copies of the lowest tops. DFT tried 3 of the lowest paths, and a lower one may exist. Moves between sites and conformers are taken to be faster than the step. One calculator jumped between all these structures, which is the likely cause of any warning on its trajectory's energy.", "known_errors": ["Against 15 barriers of small molecules on Ru, Rh, Ir and NiAl, derived from measurements (three are those of functionals that match molecular beams, one of them RPBE), the mean absolute error was 0.41 eV (46% of the mean size) in rev-vdW-DF2, 0.50 (55%) in r²SCAN+rVV10, 0.35 (39%) in optB88-vdW and 0.16 (18%) in RPBE. On average rev-vdW-DF2 put the 7 from the gas 0.56 eV (77%) too low, the 5 splittings on the surface 0.29 eV (31%) too low and the 3 recombinations 0.28 eV (22%) too high. In rev-vdW-DF2, 29 differences between them of over 0.2 eV (0.87 on average) were 58% off, and 86% had the right sign. So rev-vdW-DF2 missed our pass mark (0.2 eV and 25%, with differences under 50% off and 85% right in sign). RPBE met it. Trends between faces are barely tested. No measured case had a halogen, a precursor or a large ligand, or was on Mo or a silicide.", "A random 162 steps were searched again on PET-MAD alone, about three times as hard and from another seed. In rev-vdW-DF2 its top was over 0.1 eV lower (about 14% of a typical barrier) in 24, and that much higher in 11. Only 10 of the lower ones were converged saddles that lead to the products, and those were at most 0.5 eV lower.", "As a test of the program alone, VASP made r²SCAN+rVV10 single points on the same structures for 1099 steps of smaller fragments without spin. Its barriers differed from our DFT code's by a mean 0.004 eV (0.6% of their mean size), and by at most 0.03."], "outcome": "The top is a saddle that was converged on DFT's forces, with a negative curvature along its mode. DFT relaxations from its two sides gave the structures before and after it. Those could stop at 0.05 eV/Å, so either may be a shelf and no true minimum.", "top_above_the_reactants_eV": {"rev-vdW-DF2": 0.95, "r²SCAN+rVV10": 1.0, "optB88-vdW": 0.94, "RPBE": 1.11, "range": "0.17 eV, 17% of their mean size (0.06 eV without RPBE)"}, "reaction_energy_eV": {"rev-vdW-DF2": -0.03, "r²SCAN+rVV10": -0.11, "optB88-vdW": -0.12, "RPBE": -0.06, "range": "0.09 eV, of values near zero (0.09 eV without RPBE)", "signs": "too near zero to tell"}, "rates": {"about": "By transition-state theory, at kT/h over the highest in free energy of the top and the two sides, with no tunnelling, diffusion or count of equivalent paths. Where two fragments meet, a constant is per site, and is to be multiplied by both coverages. The adsorbate's atoms vibrate harmonically on a rigid slab, with imaginary modes and those under 50 cm⁻¹ raised to that, which understates the entropy of what is loosely bound.", "°C": [200, 300, 400], "forward": {"rev-vdW-DF2_zero_point_change_to_the_top_eV": -0.1, "rev-vdW-DF2_prefactor_over_the_top_at_300_°C_per_s": "4.4e+12", "log10_rate_constant_per_s": {"rev-vdW-DF2": [3.6, 5.2, 6.4], "r²SCAN+rVV10": [3.1, 4.8, 6.0], "optB88-vdW": [3.7, 5.3, 6.4], "RPBE": [1.9, 3.8, 5.1], "range": [1.8, 1.5, 1.3], "range_without_RPBE": [0.6, 0.5, 0.4]}}, "backward": {"rev-vdW-DF2_zero_point_change_to_the_top_eV": -0.12, "rev-vdW-DF2_prefactor_over_the_top_at_300_°C_per_s": "1.2e+12", "log10_rate_constant_per_s": {"rev-vdW-DF2": [3.0, 4.5, 5.6], "r²SCAN+rVV10": [1.5, 3.4, 4.6], "optB88-vdW": [2.0, 3.7, 5.0], "RPBE": [0.9, 2.8, 4.2], "range": [2.1, 1.7, 1.4], "range_without_RPBE": [1.5, 1.1, 1.0]}}}, "in_rev-vdW-DF2": {"apart": {"CHCH2CCCHCHC*": "C to 3 Ir; C to 1 Ir (×2); C to 2 Ir (×3)", "O*": "O to 2 Ir", "CHCHCCCHCHC*": "C to 2 Ir (×4); C to 1 Ir", "OH*": "O to 2 Ir"}, "along_the_path": {"before": {"eV_against_the_top_on_the_structures_mesh": -0.24, "parting_C8–H10_Å": 1.11, "forming_H10–O13_Å": 2.12, "bonded": "C to 3 Ir; C to 1 Ir (×3); C to 2 Ir (×2); O to 2 Ir"}, "top": {"eV_against_the_top_on_the_structures_mesh": 0.0, "parting_C8–H10_Å": 1.3, "forming_H10–O13_Å": 1.36, "bonded": "C to 3 Ir; C to 1 Ir (×3); C to 2 Ir (×2); O to 2 Ir"}, "after": {"eV_against_the_top_on_the_structures_mesh": -0.6, "parting_C8–H10_Å": 2.19, "forming_H10–O13_Å": 0.99, "bonded": "C to 3 Ir; C to 1 Ir (×3); C to 2 Ir (×2); O to 2 Ir"}}, "at_the_top": {"bonds_to_the_slab_Å": {"C1–Ir(s)": [1.98, 2.02, 2.09], "C2–Ir(s)": [2.35], "C4–Ir(s)": [2.19], "C6–Ir(s)": [2.06, 2.17], "C7–Ir(s)": [2.08, 2.12], "C11–Ir(s)": [1.95], "O13–Ir(s)": [1.94, 2.1]}, "own_bonds_Å": {"C1–C2": 1.46, "C2–C4": 1.47, "C4–C6": 1.44, "C6–C7": 1.44, "C7–C8": 1.49, "C8–H10": 1.3, "C8–C11": 1.43}, "bader_charge_e": -1.34, "bader_charges_e": {"C1": -0.35, "C2": -0.06, "C4": -0.07, "C6": -0.2, "C7": -0.19, "C8": -0.1, "C11": -0.12, "O13": -0.83}, "work_function_eV": {"clean": 5.53, "with_it": 4.73}, "d_band_centre_of_the_bonded_atoms_when_clean_eV": -2.09, "largest_move_of_a_slab_atom_Å": 0.27, "wavenumbers_cm-1": "1090i 166 233 274 297 314 354 374 421 425 437 473 508 548 554 636 654 682 694 751 800 858 906 912 979 1059 1090 1108 1200 1228 1251 1260 1305 1376 1421 2943 2984 3018 3057", "structure_Å": "C1 0.00 0.00 0.13; C2 -0.56 -0.72 1.27; H3 0.11 -1.04 2.08; C4 -1.87 -0.14 1.63; H5 -2.27 -0.23 2.64; C6 -2.37 0.81 0.67; C7 -3.39 1.84 0.65; C8 -3.65 2.88 1.69; H9 -3.33 2.65 2.72; H10 -4.93 2.68 1.78; C11 -3.56 4.26 1.32; H12 -3.68 4.96 2.16; O13 -5.99 1.87 1.50; Ir(s) -1.46 0.74 -1.17; Ir(s) 0.66 -1.07 -1.41; Ir(s) 1.04 1.57 -0.59; Ir(s) -0.83 -2.72 0.07; Ir(s) -3.03 -1.16 0.08; Ir(s) -3.57 2.45 -1.33; Ir(s) -5.05 0.66 0.07; Ir(s) -3.27 5.01 -0.45; Ir(s) -7.18 2.41 0.07"}}, "run_times": ["a search for a fragment's poses with the learned potential PET-MAD (84 atoms): 614 s on 16 vCPUs (AMD EPYC).", "a search for a step's saddles with the learned potential PET-MAD (85 atoms): 1,195 s on 16 vCPUs (AMD EPYC).", "rev-vdW-DF2 search for a saddle and its ends in our DFT code, with the learned potential PET-MAD choosing the steps, 2 runs (85 atoms): 561 to 971 s each on 16 vCPUs (AMD EPYC, Intel Xeon).", "rev-vdW-DF2 relaxation of a slab in our DFT code (72 atoms): 37 s on 16 vCPUs (AMD EPYC).", "rev-vdW-DF2 single point on a slab in our DFT code, with a search for lower electronic states, 3 runs (72 to 85 atoms): 23 to 354 s each on 16 vCPUs (AMD EPYC).", "r²SCAN+rVV10 single point on a slab in our DFT code, with a search for lower electronic states, 2 runs (72 to 85 atoms): 120 to 306 s each on 16 vCPUs (AMD EPYC, Intel Xeon).", "optB88-vdW single point on a slab in our DFT code, with a search for lower electronic states, 2 runs (72 to 85 atoms): 48 to 83 s each on 16 vCPUs (AMD EPYC, Intel Xeon).", "RPBE single point on a slab in our DFT code, with a search for lower electronic states, 2 runs (72 to 85 atoms): 37 to 50 s each on 16 vCPUs (AMD EPYC).", "searches for saddles and their ends with a learned potential, and not DFT (85 atoms): 11 s on one shared H100.", "rev-vdW-DF2 force constants of an adsorbate by finite differences in our DFT code, 3 runs (85 atoms): 467 to 976 s each on 16 vCPUs (AMD EPYC, Intel Xeon)."]}